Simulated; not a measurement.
{"formula": "NaTlFe2I8", "space_group": "C2/m", "property": "effective masses", "method": {"name": "r²SCAN+U+rVV10 without spin–orbit coupling or phonons, as the bare bands' conductivity masses, averaged over each edge's carriers at 300 K", "program": "The DFT code and BoltzTraP2 26.3.1"}, "notes": ["A carrier's mass is the harmonic mean over directions.", "The distance to the next band is the least at one k-point, among the states within 0.1 eV of the edge.", "The masses are averaged over magnetic domains.", "Spin–orbit coupling on its heavy atoms can change the masses markedly.", "The moments are held in their order, which a real crystal may have lost at 300 K. Another order, even of nearly the same energy, can halve or double a heavy mass.", "These masses can depend strongly on the U, and with the same U two codes differed by a quarter in one of our tests. Real carriers in such a crystal may hop as small polarons, which are left out.", "The remaining notes are on the crystal's structure and ground state.", "In our tests on five chlorides and bromides, the gap in r²SCAN with a U was up to 1.5 eV too narrow.", "With spin–orbit coupling a gap in r²SCAN+U+rVV10 is usually too narrow, so it needn't be nearer the real one than the gap without.", "r²SCAN+U+rVV10 can choose the wrong magnetic order, or give one to a crystal that really has none."], "caution": "Some of these results are doubtful; see the notes after them.", "values": {"electron_mass_mₑ": 20, "electron_masses_by_direction_mₑ": {"along b": 14, "at 12° from [101]": 22, "at 22° from [10−1]": 34}, "electron_density_of_states_mass_mₑ": 14, "effective_density_of_conduction_states_at_300_K_per_cm3": 1.3e+21, "distance_to_the_next_conduction_band_of_its_spin_eV": 0.0, "hole_mass_mₑ": 3.8, "hole_masses_by_direction_mₑ": {"along b": 2.5, "at 17° from [10−1]": 4.4, "at 21° from the normal to the ab plane": 6.8}, "hole_density_of_states_mass_mₑ": 4.6, "effective_density_of_valence_states_at_300_K_per_cm3": 2.5e+20, "distance_to_the_next_valence_band_of_its_spin_eV": 0.03}, "structure": {"cell": {"a": 11.914, "b": 8.468, "c": 9.938, "beta": 94.17}, "sites": [["Na", "2a", 0, 0, 0], ["Tl", "2c", 0, 0, 0.5], ["Fe", "4i", 0.3851, 0, 0.2314], ["I", "4i", 0.2625, 0, 0.0117], ["I", "4i", 0.287, 0, 0.4502], ["I", "8j", 0.017, 0.2573, 0.2326]], "relaxed_in": "r²SCAN+U+rVV10 (U = 2.5 eV on Fe)", "starting_structure": "a calculated one from the Alexandria database"}, "ground_state": {"method": "r²SCAN+U+rVV10", "program": "dft", "energy_above_hull_meV_per_atom": 89, "magnetic_order": "antiferromagnetic"}, "notes_on_the_results": {"notes": ["The magnetic cell is twice as large as the crystal's primitive cell. That folds the bands, so the next band can be the same one, brought from another wavevector.", "The remaining notes are on the crystal's structure and ground state.", "In its magnetic order, a distortion shifts atoms by up to 0.01 Å, which is averaged out in the structure that is given.", "The ground state's band edges weren't searched for again with spin–orbit coupling, so its gap with that may be too wide."], "on_the_method": {"known_error": "We have no test on magnets or on bands as narrow as its electrons' and holes', whose masses depend strongly on the functional and the U, and whose real carriers often hop as small polarons."}}, "run_times": {"this_property": ["r²SCAN+U+rVV10 single point with band energies, 6 runs (24 atoms, 48 k-points, spin-polarised): from 71 s (bands at 1 k-point) to 18 min (bands at 320 k-points) on 16 vCPUs (Intel Xeon), summing to 49 min.", "BoltzTraP2, band interpolation and Boltzmann transport (24 atoms, 36 bands, 512 irreducible k-points): 12 s on 4 vCPUs (AMD EPYC).", "Together these used 13 vCPU-hours."]}}